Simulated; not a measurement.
{"material": "amorphous SiO₂/largely crystalline HfO₂ with an oxide layer of Mo", "family": "dipole layers between amorphous silica and largely crystalline hafnia", "design": {"dopant": "Mo", "codopant": null, "share": 50}, "added_cations_1e14_per_cm2": {"Mo": 7.26}, "method": "Learned potentials made this structure. NEP89 quenched the two films, and PET-MAD relaxed them, and then, with every mass set to 25 u, melted the middle of the stack at 5000 K, held it at 3200 K for 4.5 ps, cooled it to 1400 K in 9 ps and then to 100 K, and relaxed it. r²SCAN at 500 eV (PAW, Γ point, dipole correction) then relaxed it for up to 12 steps, towards 0.12 eV/Å. Atoms tagged 0 stayed where the potentials put them, and those tagged 2 moved as one body. The undoped stacks' and crystalline oxides' values were calculated beforehand in the DFT code, with the same PAW files. A threshold shift is the vacuum step of a blank, which is the same stack with a layer of HfO₂, less this stack's.", "check_against_measurements": "This method missed its check: for six elements, differences between mean shifts were 0.32 V off, where 0.25 was allowed and predicting no change gives 0.44. That supports a large change's direction, and not its size. The other quantities are unchecked. No measured shift was compared for Mo.", "limits": "There is no silicon channel, gate metal or fixed charge, and the layer was put at the interface by hand. The potentials have no explicit long-range electrostatics. PET-MAD's energies favour large dipoles more than r²SCAN's do, so it probably exaggerates differences between layers. The slab's free faces can set its gap. The melt's height is fixed by an assumed volume for each oxide, which the added thickness mostly repeats.", "note": "This is one small glass. Its step scatters from glass to glass by 0.6 to 1.2 V, depending on the layer, so only the mean of many is a prediction. A state's shares are as the DFT code divides it among the atoms, and another division would give other shares.", "zero_of_the_shifts": "The blank only adds HfO₂ to HfO₂, which should shift nothing, yet its vacuum step lies 0.26 ± 0.05 V from that of the stack with no layer, for an unknown cause. So the zero of these shifts is unsure by about that much, and those from the blank were mostly more negative than the measured ones. This layer's mean shift is negative from the blank and positive from the stack with no layer, so the calculation doesn't show which way it moves a threshold.", "threshold_shift_of_all_cells_V": {"mean": -0.252, "standard_error": 0.083, "cells": 124, "mean_from_the_stack_with_no_layer": 0.008}, "r2SCAN": {"vacuum_step_hafnia_less_silica_eV": -1.124, "slab_gap_eV": 2.041, "highest_filled_state_shares": {"O": 0.96, "Si": 0.0, "Hf": 0.04, "Mo": 0.0}, "lowest_empty_state_shares": {"O": 0.39, "Si": 0.0, "Hf": 0.01, "Mo": 0.6}, "threshold_shift_V": -0.501, "largest_force_left_eV_per_angstrom": 0.119, "dopants": {"Mo": {"effective_coordination_number": 4.13, "oxygen_bond_angstrom": 1.798, "share_of_its_oxygens_on_Si": 0.12, "share_of_its_oxygens_on_Hf": 0.56}}, "Si_O_Si_bridges": 46, "oxygens_on_one_Si": 4, "O_O_bonds": 0}, "structure_from_the_learned_potentials": {"cell_angstrom": [10.5, 10.5, 31.0], "elements": "O Si O O O O O O O O O O O Si Si Si O O Si Si O O O O Si Si O Si Si O Si O Si O O O O Si O Si Si O O O Si O O O O O Si O O O O O O O Si O Si O Si O O Si Si Si Si O O O O Hf O O O Hf O O O Hf O O Hf O O Hf Hf O O Hf O O O O Hf O O O O Hf Hf O Hf O Hf Hf O Hf O O O Hf O O Hf O O Hf O O O Hf Hf O Hf O O O O Hf Hf O O Hf O O O O O Hf O O O O O O Mo O O O O O O O O O O O O Mo O O Mo O Mo O O O Mo O O Mo Mo Mo", "tags": "10011000111011110011001000001110011011000111110101101001111000011100110012112122211122112221111112212122222121121222112122112111221221122111222111111111111111111111111111111111", "positions_angstrom": [[7.124, 9.064, 11.999], [8.002, 7.991, 6.144], [7.133, 3.147, 7.515], [7.857, 6.58, 9.558], [1.533, 6.396, 11.009], [8.863, 3.274, 5.607], [6.727, 7.056, 5.757], [1.797, 2.548, 8.594], [8.904, 7.35, 12.266], [0.544, 2.079, 22.039], [0.389, 6.719, 13.595], [3.029, 1.208, 6.68], [9.656, 10.098, 12.153], [5.862, 10.08, 11.913], [9.069, 3.145, 13.161], [9.349, 6.299, 13.412], [7.755, 9.486, 5.482], [6.931, 1.698, 5.258], [4.752, 4.423, 11.291], [2.888, 9.531, 12.019], [6.109, 5.636, 7.89], [7.339, 0.576, 7.618], [0.672, 4.248, 9.839], [2.779, 5.827, 8.495], [5.842, 5.8, 6.303], [6.678, 1.872, 8.385], [9.803, 2.257, 8.063], [6.895, 0.259, 6.06], [4.541, 9.076, 9.613], [8.292, 6.433, 14.664], [1.666, 6.786, 12.606], [10.271, 7.116, 8.275], [10.006, 3.238, 6.744], [1.763, 0.246, 12.085], [5.292, 2.925, 11.114], [5.298, 10.439, 6.062], [5.757, 5.408, 10.523], [6.722, 2.234, 11.364], [10.113, 4.796, 7.19], [2.876, 5.554, 6.896], [8.895, 7.682, 8.933], [7.256, 1.902, 9.877], [7.089, 8.958, 14.69], [5.543, 10.124, 10.326], [8.702, 8.846, 11.665], [10.264, 2.053, 12.919], [8.03, 8.326, 7.728], [3.249, 4.485, 10.706], [1.516, 6.285, 6.311], [4.406, 9.814, 12.618], [0.227, 0.824, 11.914], [4.183, 9.732, 8.227], [6.463, 1.0, 12.365], [0.881, 2.665, 6.095], [4.234, 6.1, 6.172], [9.133, 8.76, 10.097], [2.237, 8.275, 12.779], [3.174, 9.021, 10.491], [2.024, 5.242, 9.932], [3.01, 3.944, 6.702], [10.464, 6.344, 6.851], [6.355, 4.455, 5.488], [4.367, 0.51, 7.265], [9.466, 4.707, 13.101], [0.117, 1.574, 10.461], [6.262, 6.357, 9.329], [2.219, 2.569, 7.014], [7.271, 3.165, 5.902], [0.376, 2.675, 9.314], [5.317, 7.675, 9.41], [9.401, 7.14, 5.845], [5.075, 1.674, 8.168], [5.718, 8.561, 20.905], [9.227, 10.089, 25.314], [1.719, 4.575, 15.513], [4.591, 0.111, 19.654], [5.726, 8.625, 23.921], [9.071, 6.117, 21.586], [2.227, 0.848, 23.734], [2.228, 3.374, 23.922], [7.477, 0.882, 25.69], [9.277, 0.78, 21.479], [7.286, 6.492, 19.932], [0.415, 10.002, 21.83], [7.476, 7.507, 24.211], [3.975, 6.133, 25.682], [10.324, 5.985, 17.372], [5.014, 5.694, 17.733], [2.227, 10.09, 25.316], [3.978, 8.941, 25.742], [9.225, 0.843, 23.731], [5.361, 0.206, 21.604], [3.955, 1.698, 22.111], [0.055, 8.92, 15.327], [5.835, 1.984, 20.38], [7.505, 4.886, 22.016], [4.143, 2.107, 19.116], [3.977, 0.883, 25.686], [2.227, 8.624, 23.923], [9.347, 7.384, 19.865], [5.728, 6.1, 23.729], [0.502, 8.683, 20.274], [3.977, 2.258, 24.215], [9.227, 3.368, 23.926], [5.727, 4.842, 25.311], [7.474, 3.693, 25.741], [3.975, 7.509, 24.212], [2.205, 6.184, 21.638], [7.476, 8.941, 25.737], [5.824, 6.446, 21.427], [3.636, 9.63, 21.817], [0.478, 3.69, 25.741], [9.607, 1.923, 19.928], [5.728, 10.092, 25.314], [9.228, 8.62, 23.923], [0.474, 6.131, 25.691], [0.628, 3.175, 20.192], [3.981, 6.99, 22.083], [9.23, 6.092, 23.73], [2.222, 0.641, 21.577], [2.221, 6.097, 23.732], [3.977, 3.692, 25.74], [9.799, 4.823, 20.206], [3.794, 8.666, 19.851], [0.476, 7.503, 24.216], [4.636, 3.901, 18.433], [8.608, 5.556, 18.528], [1.312, 3.754, 18.248], [0.477, 8.94, 25.742], [7.476, 6.134, 25.682], [7.413, 10.223, 21.434], [2.226, 4.841, 25.314], [7.476, 2.256, 24.216], [9.219, 9.785, 19.968], [4.722, 6.76, 19.41], [0.477, 2.255, 24.215], [5.727, 3.375, 23.92], [7.504, 3.916, 19.433], [8.47, 8.306, 16.914], [0.374, 8.584, 18.078], [5.729, 0.849, 23.734], [9.227, 4.84, 25.314], [0.475, 0.88, 25.686], [7.059, 5.704, 17.345], [3.78, 1.351, 17.281], [6.945, 9.039, 18.719], [8.481, 2.786, 14.66], [7.696, 2.273, 22.061], [7.65, 8.651, 20.175], [9.004, 0.654, 16.73], [3.274, 2.837, 14.166], [2.342, 2.003, 19.952], [2.643, 5.717, 13.308], [6.716, 2.266, 16.872], [5.243, 4.456, 21.1], [0.396, 7.152, 22.017], [4.904, 4.685, 12.907], [5.588, 7.367, 16.228], [1.106, 0.26, 16.943], [4.5, 4.86, 15.74], [9.073, 3.623, 17.373], [10.084, 9.503, 16.823], [2.022, 9.911, 19.855], [1.895, 4.409, 21.152], [8.335, 2.335, 16.446], [3.477, 8.956, 17.76], [2.891, 10.352, 16.816], [2.826, 6.087, 17.507], [7.618, 7.5, 22.114], [3.193, 10.013, 15.2], [6.766, 3.487, 20.938], [2.105, 7.387, 20.05], [7.886, 3.079, 12.072], [7.252, 7.637, 15.714], [1.405, 5.133, 17.143], [3.625, 4.477, 14.27]]}, "structure_after_r2SCAN": {"cell_angstrom": [10.5, 10.5, 31.0], "elements": "O Si O O O O O O O O O O O Si Si Si O O Si Si O O O O Si Si O Si Si O Si O Si O O O O Si O Si Si O O O Si O O O O O Si O O O O O O O Si O Si O Si O O Si Si Si Si O O O O Hf O O O Hf O O O Hf O O Hf O O Hf Hf O O Hf O O O O Hf O O O O Hf Hf O Hf O Hf Hf O Hf O O O Hf O O Hf O O Hf O O O Hf Hf O Hf O O O O Hf Hf O O Hf O O O O O Hf O O O O O O Mo O O O O O O O O O O O O Mo O O Mo O Mo O O O Mo O O Mo Mo Mo", "tags": "10011000111011110011001000001110011011000111110101101001111000011100110012112122211122112221111112212122222121121222112122112111221221122111222111111111111111111111111111111111", "positions_angstrom": [[7.204, 8.992, 12.034], [8.002, 7.991, 6.144], [7.133, 3.147, 7.515], [7.874, 6.584, 9.567], [1.664, 6.407, 11.013], [8.863, 3.274, 5.607], [6.727, 7.056, 5.757], [1.797, 2.548, 8.594], [9.121, 7.379, 12.268], [1.502, 2.64, 22.054], [0.635, 6.649, 13.598], [3.029, 1.208, 6.68], [9.735, 10.119, 12.134], [5.967, 10.039, 11.885], [9.157, 3.177, 13.189], [9.586, 6.319, 13.393], [7.755, 9.486, 5.482], [6.931, 1.698, 5.258], [4.842, 4.406, 11.29], [2.964, 9.589, 12.001], [6.109, 5.636, 7.89], [7.339, 0.576, 7.618], [0.723, 4.256, 9.863], [2.779, 5.827, 8.495], [5.842, 5.8, 6.303], [6.678, 1.872, 8.385], [9.803, 2.257, 8.063], [6.895, 0.259, 6.06], [4.591, 9.07, 9.601], [8.683, 6.566, 14.732], [1.89, 6.804, 12.595], [10.271, 7.116, 8.275], [10.006, 3.238, 6.744], [1.839, 0.304, 12.076], [5.321, 2.876, 11.237], [5.298, 10.439, 6.062], [5.842, 5.299, 10.432], [6.787, 2.231, 11.397], [10.113, 4.796, 7.19], [2.876, 5.554, 6.896], [8.895, 7.682, 8.933], [7.26, 1.958, 9.876], [8.03, 9.252, 14.677], [5.661, 10.066, 10.293], [8.794, 8.852, 11.674], [10.342, 2.076, 12.932], [8.03, 8.326, 7.728], [3.331, 4.465, 10.713], [1.516, 6.285, 6.311], [4.495, 9.839, 12.574], [0.29, 0.854, 11.914], [4.183, 9.732, 8.227], [6.604, 0.939, 12.329], [0.881, 2.665, 6.095], [4.234, 6.1, 6.172], [9.147, 8.772, 10.086], [2.328, 8.34, 12.77], [3.228, 9.072, 10.479], [2.096, 5.228, 9.947], [3.01, 3.944, 6.702], [10.464, 6.344, 6.851], [6.355, 4.455, 5.488], [4.367, 0.51, 7.265], [9.562, 4.734, 13.059], [0.141, 1.595, 10.463], [6.287, 6.344, 9.318], [2.219, 2.569, 7.014], [7.271, 3.165, 5.902], [0.382, 2.694, 9.315], [5.308, 7.635, 9.429], [9.401, 7.14, 5.845], [5.075, 1.674, 8.168], [6.693, 9.112, 20.888], [10.209, 10.644, 25.332], [2.367, 5.069, 15.548], [5.553, 0.659, 19.64], [6.709, 9.18, 23.939], [10.073, 6.668, 21.612], [3.209, 1.403, 23.752], [3.21, 3.929, 23.94], [8.459, 1.437, 25.708], [10.229, 1.343, 21.513], [8.178, 7.114, 19.878], [1.383, 10.568, 21.864], [8.458, 8.062, 24.229], [4.957, 6.688, 25.7], [11.035, 6.431, 17.393], [5.731, 6.258, 17.701], [3.209, 10.646, 25.334], [4.96, 9.496, 25.76], [10.207, 1.398, 23.749], [6.317, 0.772, 21.619], [4.926, 2.258, 22.132], [0.929, 9.216, 15.358], [6.774, 2.531, 20.398], [8.467, 5.452, 21.98], [5.088, 2.633, 19.078], [4.959, 1.438, 25.704], [3.209, 9.178, 23.941], [10.261, 8.0, 19.992], [6.71, 6.654, 23.747], [1.458, 9.268, 20.308], [4.959, 2.813, 24.233], [10.209, 3.924, 23.944], [6.709, 5.397, 25.329], [8.456, 4.248, 25.759], [4.957, 8.064, 24.23], [3.178, 6.77, 21.664], [8.458, 9.496, 25.755], [6.786, 6.998, 21.441], [4.596, 10.198, 21.801], [1.46, 4.245, 25.759], [10.518, 2.502, 19.974], [6.71, 10.647, 25.332], [10.21, 9.175, 23.941], [1.456, 6.686, 25.709], [1.547, 3.739, 20.22], [4.966, 7.558, 22.099], [10.212, 6.647, 23.748], [3.182, 1.221, 21.588], [3.203, 6.652, 23.75], [4.96, 4.247, 25.758], [10.675, 5.384, 20.164], [4.741, 9.241, 19.834], [1.458, 8.058, 24.234], [5.452, 4.461, 18.41], [9.336, 6.055, 18.54], [2.111, 4.221, 18.244], [1.46, 9.495, 25.76], [8.458, 6.689, 25.7], [8.374, 10.751, 21.486], [3.208, 5.396, 25.332], [8.458, 2.81, 24.234], [10.168, 10.382, 19.986], [5.601, 7.314, 19.381], [1.459, 2.81, 24.233], [6.709, 3.93, 23.938], [8.365, 4.436, 19.426], [9.32, 8.586, 16.939], [1.23, 9.013, 18.113], [6.712, 1.404, 23.752], [10.209, 5.395, 25.332], [1.457, 1.435, 25.704], [7.78, 6.172, 17.352], [4.53, 1.869, 17.295], [7.949, 9.638, 18.736], [8.661, 2.898, 14.739], [8.633, 2.826, 22.09], [8.614, 9.23, 20.212], [9.751, 0.941, 16.719], [3.85, 3.15, 14.506], [3.316, 2.612, 19.986], [2.991, 5.833, 13.228], [7.426, 2.46, 17.333], [6.172, 5.026, 21.126], [1.378, 7.721, 22.048], [5.196, 4.825, 12.836], [6.324, 7.928, 16.293], [1.857, 0.69, 16.919], [5.098, 5.43, 15.656], [9.755, 3.937, 17.221], [10.913, 9.85, 16.819], [2.951, 10.518, 19.839], [2.733, 5.021, 21.2], [8.918, 2.574, 16.55], [4.336, 9.488, 17.765], [3.669, 10.86, 16.838], [3.529, 6.607, 17.556], [8.588, 8.03, 22.114], [4.005, 10.525, 15.231], [7.683, 4.033, 20.979], [3.06, 7.99, 20.096], [7.945, 3.066, 12.133], [8.008, 7.98, 15.78], [2.127, 5.627, 17.187], [4.1, 4.803, 14.351]]}, "run_times": ["melt and quench of 2 cells with the learned potential PET-MAD, 64 runs (176 atoms): 2,245 to 7,920 s each on 4 vCPUs (AMD EPYC, Intel Xeon).", "r²SCAN relaxation, 128 runs (176 atoms): 134 to 1,519 s each on 16 vCPUs (AMD EPYC, Intel Xeon).", "HSE06 single point, 4 runs (176 atoms): 613 to 1,022 s each on 16 vCPUs (AMD EPYC, Intel Xeon)."]}